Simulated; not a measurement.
{"material": "amorphous Mg₀.₈Ti₀.₂O₀.₈₇N₀.₂₂ on GaN", "family": "amorphous insulators on GaN and silicon carbide", "design": {"channel": "GaN", "host": "Mg", "guest": "Ti", "share": 0.2, "nitrogen": 0.2}, "what": "band alignment of amorphous Mg₀.₈Ti₀.₂O₀.₈₇N₀.₂₂ on GaN(0001)", "method": "The line-up is the mean of the stacks that pass their tests, in r²SCAN, and the insulator's edges are the median of 5 vibrating cells in dielectric-dependent PBE0. All were quenched with the learned potential PET-MAD. The channel's edges are HSE06's, with spin–orbit coupling. The code is our DFT code, but for the channel's lattice and spin–orbit shift and the permittivity, which are VASP's. The interfaces are abrupt, with no interlayer. A stack has a gap if r²SCAN gives it over 0.3 eV at its one k-point. The others are averaged in, and the barriers are unsound if they are the majority. VASP is version 6.6.1, in our patched build r9 for the channel, and its unpatched build for the permittivity. Stacks and cells of the glass are tested by their structures, with limits of our own, and those that fail are left out of the means. A stack fails if no chain of bonds leads through its insulator, if it holds a molecule of N₂, or if it partly crystallised. A cell of the glass fails for either of the last two reasons, and also counts as partly crystallised if neighbouring cations' bond-order vectors q₆ overlap by over 0.5 on average. One with a bond between two anions is also run in r²SCAN on 2×2×2 k-points, and fails unless it has a gap of at least 0.5 eV there. Any that fail several tests are counted under only one. The method's own check against measurements was made without these tests. Here fewer than three stacks passed, which is too few for a mean. In 2 of the 5 cells of the glass that count, the conduction edge passes over a different number of empty levels in the snapshot than at rest, so its shift with the vibrations is partly a change of level. The optical permittivity is from r²SCAN in VASP.", "check_against_measurements": {"summary": "Barriers for holes were compared with 18 photoemission values from three groups, mostly of simple oxides on GaN. A change of insulator within one group's values was 0.63 eV off, against 1.03 eV for predicting no change, but among the metal oxides alone it was hardly better than predicting no change. Barriers for electrons failed the same check (1.6 eV off, no better than no change), and oxynitrides, the interface's own dipole and the other properties are unchecked.", "properties": {"barrier for holes": {"bar": "missed, with an error in a change of 0.63 eV, where 0.5 was allowed and predicting no change gives 1.03", "least_change_taken_as_resolved": "0.65 eV"}}, "failed": {"barrier for electrons": "an error in a change of 1.63 eV, against a bar of 0.50 and 1.60 for predicting no change"}}, "known_limit": "Against 12 measured cases on GaN and SiC, ten of this method's conduction edges were within about 0.8 eV, as often high as low. MgO's was about 3 eV too low, and that of an oxide of Al and Ti 1.5 eV too high. So a change in the barrier for electrons between insulators was no better than predicting none.", "caveats": ["By our own rule, a cell is partly crystallised if its cations' strongest Bragg peak is over half a perfect crystal's. Glassy ones have 0.15 to 0.4 of it, and some lie between.", "The hybrid's gaps of these glasses can miss those of real films by about 2 eV either way. Silica's is 9.9 eV against a measured 8.9 (Afanas'ev and Stesmans, 2000), and MgO's barriers on GaN are 2.3 eV for holes and 0.1 for electrons, against a measured 1.2 and 2.8 (Supardan and colleagues, 2019)."], "percent_of_stacks_with_a_gap": null, "channel_gap_ev": 3.154, "values": {"electron_barrier_ev": null, "hole_barrier_ev": null, "insulator_gap_ev": 4.945, "density_g_cm3": 3.088, "optical_permittivity": 3.638}, "standard_errors_of_sampling": {"electron_barrier_ev": null, "hole_barrier_ev": null, "insulator_gap_ev": 0.069, "density_g_cm3": 0.039, "optical_permittivity": 0.051}, "tests_of_the_structures": {"stacks": {"calculated": 10, "passed": 2, "partly_crystallised": 8}, "cells_of_the_glass": {"calculated": 6, "passed": 5, "partly_crystallised": 1}}, "definitions": "The barrier for holes is the channel's valence edge less the insulator's, and that for electrons is the insulator's conduction edge less the channel's. By our own rule, the glass's valence edge passes over one filled level for every 20 anions, which in oxides usually puts it 0.2 to 0.7 eV under the highest, and with nitrogen can put it further. Its conduction edge passes over up to as many empty levels that are spread over fewer than ten atoms.", "notes_on_the_results": {"why_null": "On GaN, this method put the conduction edge about 3 eV too low for MgO, and 1.5 eV too high for an oxide of Al and Ti, so it gives no barrier for electrons for insulators like those. Values of percent_of_stacks_with_a_gap and hole_barrier_ev that aren't known to be sound are left out."}, "run_times": ["r²SCAN and HSE06 on the channel's crystal in our DFT code (4 atoms): 11 s on 16 vCPUs (Intel Xeon).", "melt, quench and vibrations of the glass with PET-MAD, 6 runs (126 atoms): 1,205 to 3,466 s each on 4 vCPUs (AMD EPYC, Intel Xeon).", "r²SCAN relaxation of the glass in our DFT code, 6 runs (126 atoms): 212 to 1,013 s each on 16 vCPUs (AMD EPYC, Intel Xeon).", "levels of the glass in our DFT code, once with HSE06 and twice with dielectric-dependent PBE0, 6 runs (126 atoms): 487 to 698 s each on 16 vCPUs (AMD EPYC, Intel Xeon).", "melt and quench of the insulator on the channel with PET-MAD, 10 runs (312 atoms): 672 to 2,044 s each on 16 vCPUs (AMD EPYC, Intel Xeon).", "r²SCAN relaxation of the stack in our DFT code, 10 runs (402 atoms): 300 to 1,123 s each on 16 vCPUs (AMD EPYC, Intel Xeon)."]}